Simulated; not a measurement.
{"step": "C2H4* → CH2CH* + H*", "face": "Ru(0001)", "about": "Part of a network of reactions for the thermal atomic layer deposition of Ru on itself. The slab was cut from the crystal at rev-vdW-DF2's lattice (a = 2.711, c = 4.276 Å), and is 6.4 Å thick, with its lowest 50% of atoms held. In rev-vdW-DF2's tests of this slab with Cl, CO and an adatom, a finer k-mesh than the energies' moved an energy of adsorption by up to 0.01 eV (0.5%), a wider cell (where the site was the same) by 0.01 eV (0.6%), and more held layers by 0.07 eV (3.3%), where the percentages are of those energies' mean size.", "method": "Plane-wave PAW DFT in our DFT code. rev-vdW-DF2 made the structures and vibrations, from starts that learned potentials proposed, and r²SCAN+rVV10, optB88-vdW and RPBE are single points on those structures. optB88-vdW is close kin to rev-vdW-DF2, so their agreement shows little, and RPBE has no dispersion, so it binds large fragments too weakly. A star marks what is adsorbed. Each fragment is alone in its cell on a clean face, where a film that grows is crowded and rough. Energies are electronic, with no zero-point energy unless they say so. The slab is Ru64, with its lowest 32 atoms held, in a cell of 1.02 nm² by 22.5 Å, with a dipole correction. Its k-mesh is 2×2 shifted for structures and 3×3 shifted for energies, which are extrapolated from a Gaussian smearing of 0.2 eV. Each energy had a search for lower electronic states. rev-vdW-DF2's also tested for a magnet, and the other methods have spin only where it found one. Wavenumbers are with the slab held still, so by the reduced mass the stretch of a bond to one of its atoms is too low, by up to about half where that atom is much the lighter. Reactants and products are each at their lowest found, and apart, from runs that aren't among those timed here. Free molecules and solids were relaxed in rev-vdW-DF2 too, in cells and meshes of their own, and each method has one cutoff for them and the slab. Atoms count as bonded within 1.22 times the sum of their covalent radii plus 0.1 Å, and hollows of different stacking aren't told apart.", "search": "The learned potential PET-MAD began 18 scans and 40 guesses with the bonds half made, and refined the lowest, which it also tried at 24 other places. Another learned potential climbed from 32 copies of the lowest tops. DFT tried 2 of the lowest paths, and a lower one may exist. Moves between sites and conformers are taken to be faster than the step. One calculator jumped between all these structures, which is the likely cause of any warning on its trajectory's energy.", "known_errors": ["Against 15 barriers of small molecules on Ru, Rh, Ir and NiAl, derived from measurements (three are those of functionals that match molecular beams, one of them RPBE), the mean absolute error was 0.41 eV (46% of the mean size) in rev-vdW-DF2, 0.50 (55%) in r²SCAN+rVV10, 0.35 (39%) in optB88-vdW and 0.16 (18%) in RPBE. On average rev-vdW-DF2 put the 7 from the gas 0.56 eV (77%) too low, the 5 splittings on the surface 0.29 eV (31%) too low and the 3 recombinations 0.28 eV (22%) too high. In rev-vdW-DF2, 29 differences between them of over 0.2 eV (0.87 on average) were 58% off, and 86% had the right sign. So rev-vdW-DF2 missed our pass mark (0.2 eV and 25%, with differences under 50% off and 85% right in sign). RPBE met it. Trends between faces are barely tested. No measured case had a halogen, a precursor or a large ligand, or was on Mo or a silicide.", "A random 162 steps were searched again on PET-MAD alone, about three times as hard and from another seed. In rev-vdW-DF2 its top was over 0.1 eV lower (about 14% of a typical barrier) in 24, and that much higher in 11. Only 10 of the lower ones were converged saddles that lead to the products, and those were at most 0.5 eV lower.", "As a test of the program alone, VASP made r²SCAN+rVV10 single points on the same structures for 1099 steps of smaller fragments without spin. Its barriers differed from our DFT code's by a mean 0.004 eV (0.6% of their mean size), and by at most 0.03."], "outcome": "The top is a saddle that was converged on DFT's forces, with a negative curvature along its mode. DFT relaxations from its two sides gave the structures before and after it. Those could stop at 0.05 eV/Å, so either may be a shelf and no true minimum.", "top_above_the_reactants_eV": {"rev-vdW-DF2": 0.28, "r²SCAN+rVV10": 0.28, "optB88-vdW": 0.32, "RPBE": 0.3, "range": "0.04 eV, 14% of their mean size (0.04 eV without RPBE)"}, "top_above_the_free_molecule_eV": {"rev-vdW-DF2": -1.17, "r²SCAN+rVV10": -1.44, "optB88-vdW": -0.96, "RPBE": -0.23, "range": "1.21 eV, 127% of their mean size (0.48 eV without RPBE)", "signs": "agree"}, "reaction_energy_eV": {"rev-vdW-DF2": -0.31, "r²SCAN+rVV10": -0.35, "optB88-vdW": -0.27, "RPBE": -0.28, "range": "0.08 eV, 26% of their mean size (0.08 eV without RPBE)", "signs": "agree"}, "rates": {"about": "By transition-state theory, at kT/h over the highest in free energy of the top and the two sides, with no tunnelling, diffusion or count of equivalent paths. Where two fragments meet, a constant is per site, and is to be multiplied by both coverages. The adsorbate's atoms vibrate harmonically on a rigid slab, with imaginary modes and those under 50 cm⁻¹ raised to that, which understates the entropy of what is loosely bound.", "°C": [200, 300, 400], "forward": {"rev-vdW-DF2_zero_point_change_to_the_top_eV": -0.13, "rev-vdW-DF2_prefactor_over_the_top_at_300_°C_per_s": "7.7e+12", "log10_rate_constant_per_s": {"rev-vdW-DF2": [11.2, 11.6, 11.8], "r²SCAN+rVV10": [11.3, 11.6, 11.9], "optB88-vdW": [10.9, 11.3, 11.6], "RPBE": [11.1, 11.5, 11.7], "range": [0.4, 0.3, 0.3], "range_without_RPBE": [0.4, 0.3, 0.3]}}, "backward": {"rev-vdW-DF2_zero_point_change_to_the_top_eV": 0.0, "rev-vdW-DF2_prefactor_over_the_top_at_300_°C_per_s": "1.1e+13", "log10_rate_constant_per_s": {"rev-vdW-DF2": [6.7, 7.9, 8.7], "r²SCAN+rVV10": [6.4, 7.6, 8.4], "optB88-vdW": [6.7, 7.9, 8.7], "RPBE": [6.8, 8.0, 8.8], "range": [0.4, 0.4, 0.4], "range_without_RPBE": [0.3, 0.3, 0.3]}}, "from_the_gas": {"about": "Of an ideal gas that is trapped at every collision, and then either leaves or takes this step, on 15 sites a nm².", "collisions_per_site_and_s_at_10_Pa": [15000.0, 14000.0, 13000.0], "log10_chance_per_collision": {"rev-vdW-DF2": [0.0, 0.0, 0.0], "r²SCAN+rVV10": [0.0, 0.0, 0.0], "optB88-vdW": [0.0, 0.0, 0.0], "RPBE": [-0.4, -0.8, -1.2], "range": [0.4, 0.8, 1.2], "range_without_RPBE": [0.0, 0.0, 0.0]}}}, "in_rev-vdW-DF2": {"apart": {"C2H4*": "C to 2 Ru (×2); H to 1 Ru (×2)", "CH2CH*": "C to 3 Ru; H to 1 Ru; C to 1 Ru", "H*": "H to 3 Ru"}, "along_the_path": {"before": {"eV_against_the_top_on_the_structures_mesh": -0.28, "parting_C1–H3_Å": 1.14, "bonded": "C to 3 Ru; C to 1 Ru"}, "top": {"eV_against_the_top_on_the_structures_mesh": 0.0, "parting_C1–H3_Å": 1.57, "bonded": "C to 3 Ru; H to 1 Ru (×2); C to 1 Ru"}, "after": {"eV_against_the_top_on_the_structures_mesh": -0.58, "parting_C1–H3_Å": 3.06, "bonded": "C to 3 Ru; H to 1 Ru; H to 3 Ru; C to 1 Ru"}}, "at_the_top": {"bonds_to_the_slab_Å": {"C1–Ru(s)": [2.08, 2.16, 2.23], "H2–Ru(s)": [1.93], "H3–Ru(s)": [1.68], "C4–Ru(s)": [2.2]}, "own_bonds_Å": {"C1–H2": 1.17, "C1–C4": 1.44, "C4–H5": 1.09, "C4–H6": 1.09}, "bader_charge_e": -0.4, "bader_charges_e": {"C1": -0.36, "H2": 0.02, "H3": -0.04, "C4": -0.12, "H5": 0.05, "H6": 0.05}, "work_function_eV": {"clean": 5.3, "with_it": 4.85}, "d_band_centre_of_the_bonded_atoms_when_clean_eV": -1.46, "largest_move_of_a_slab_atom_Å": 0.1, "wavenumbers_cm-1": "816i 143 234 326 389 481 509 660 816 878 973 1168 1214 1407 1805 2221 3004 3086", "structure_Å": "C1 0.00 0.00 1.50; H2 -1.01 -0.47 1.87; H3 -0.16 1.54 1.76; C4 1.14 -0.50 2.22; H5 1.89 0.20 2.59; H6 1.02 -1.41 2.82; Ru(s) -1.42 -0.89 0.03; Ru(s) 1.34 -0.89 0.07; Ru(s) -0.04 1.52 0.09"}}, "notes": ["No barrier was sought between the gas and its adsorbed state."], "run_times": ["a search for a fragment's poses with the learned potential PET-MAD (70 atoms): 76 s on 16 vCPUs (AMD EPYC).", "a search for a step's saddles with the learned potential PET-MAD (70 atoms): 437 s on 16 vCPUs (AMD EPYC).", "rev-vdW-DF2 search for a saddle and its ends in our DFT code, with the learned potential PET-MAD choosing the steps (70 atoms): 435 s on 16 vCPUs (AMD EPYC).", "rev-vdW-DF2 relaxation of a slab in our DFT code (64 atoms): 29 s on 16 vCPUs (AMD EPYC).", "rev-vdW-DF2 single point on a slab in our DFT code, with a search for lower electronic states, 3 runs (64 to 70 atoms): 16 to 310 s each on 16 vCPUs (AMD EPYC).", "r²SCAN+rVV10 single point on a slab in our DFT code, with a search for lower electronic states, 2 runs (64 to 70 atoms): 130 to 139 s each on 16 vCPUs (AMD EPYC).", "optB88-vdW single point on a slab in our DFT code, with a search for lower electronic states, 2 runs (64 to 70 atoms): 32 to 52 s each on 16 vCPUs (AMD EPYC).", "RPBE single point on a slab in our DFT code, with a search for lower electronic states, 2 runs (64 to 70 atoms): 24 to 46 s each on 16 vCPUs (AMD EPYC).", "searches for saddles and their ends with a learned potential, and not DFT (70 atoms): 15 s on one shared H100.", "rev-vdW-DF2 force constants of an adsorbate by finite differences in our DFT code (70 atoms): 400 s on 16 vCPUs (AMD EPYC)."]}